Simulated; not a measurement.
{"material": "amorphous Ta₀.₉Si₀.₁O₂.₄₅ on InGaAs₂", "family": "amorphous insulators on silicon, germanium and other cubic channels", "design": {"channel": "InGaAs2", "host": "Ta", "guest": "Si", "share": 0.1, "nitrogen": 0}, "what": "one periodic stack of amorphous Ta₀.₉Si₀.₁O₂.₄₅ and InGaAs₂(001), with two interfaces", "formula": "Ga24In24Ta36As40O110Si4", "method": "A stack is periodic, with two abrupt interfaces on InGaAs₂(001), and has no native oxide, interlayer, hydrogen or fixed charge. Both of the channel's faces end in Ga and In. The insulator has just enough extra anions to take the electrons of the faces' cut bonds. The channel is an unstrained, ordered cell of eight atoms, and not a random alloy. The insulator was melted and quenched between the faces by the learned potential PET-MAD, with every mass set to 25 u, under restraints that keep the channel whole, its back bonds free of anions, the anions apart and the film unpolarised. Then r²SCAN relaxed it for up to about eight steps at one k-point, with the channel's inner planes held, and lined up the two sides by the potentials at their atoms. The insulator's edges are medians over 6 cells of the glass alone, which PET-MAD quenched and r²SCAN relaxed. They are from PBE0 with 1/ε∞ of exact exchange, in one snapshot of PET-MAD's zero-point and 300 K vibrations. The channel's edges are HSE06's at r²SCAN's lattice, with the valence edge raised as spin–orbit coupling raises r²SCAN's. The code is our DFT code, but for the channel's lattice and spin–orbit shift and the glass's ε∞, which are VASP's.", "check_against_measurements": {"summary": "This method failed its check, against internal photoemission from one group on 12 channels and photoemission from seven groups on silicon. Between channels, a change in the insulator's conduction edge over the channel's valence edge was 0.68 eV off (root mean square), where 0.5 was allowed and predicting no change gives 0.70. A change of insulator was 0.69 eV off for electrons, against 0.64, and 0.87 for holes, against 0.92. Without silica, both were about twice as far off as predicting no change. Against internal photoemission, the conduction edges of insulators other than silica lay 0.5 eV too low on silicon, on average, and 0.5 eV too high on germanium. Barriers for holes were 0.7 eV too high on average, and Al₂O₃'s and HfO₂'s on silicon 0.9 to 2.3 eV too high. Nine of the alloy channels weren't compared, SiGe among them. The channel's gap, which the barrier for electrons subtracts, is unchecked, as are the density, the permittivity and the bonds.", "properties": {}}, "caveats": ["The potential feels no long-range field, and it sets where the ions near the interface end up, and so the interface's dipole. Melting eight pairs again in r²SCAN moved their mean barriers by up to 0.7 eV, and the standard errors leave that out.", "A stack has a gap if r²SCAN gives it over 0.3 eV at its one k-point. The others are averaged in, and the mean is unsound if they are the majority.", "By our own rule, a cell is partly crystallised if its cations' strongest Bragg peak is over half a perfect crystal's. Glassy ones have 0.15 to 0.4 of it, and some lie between.", "The hybrid's gaps of these glasses can miss those of real films by about 2 eV either way. Silica's is 9.9 eV against a measured 8.9 (Afanas'ev and Stesmans, 2000)."], "this_stack": {"electron_barrier_ev": 1.533, "hole_barrier_ev": 3.733, "r2scan_gap_at_one_k_point_ev": 1.168}, "mean_of_all_stacks": {"electron_barrier_ev": 1.94, "hole_barrier_ev": 3.328, "percent_with_a_gap": 100.0}, "partly_crystallised": false, "strongest_bragg_peak_of_the_cations": 0.198, "mean_atom_of_the_channel_faces": {"bonds_to_insulator_anions": 2.438, "bonds_to_insulator_cations": 0.062, "bonds_along_the_face": 0.0, "share_with_under_four_bonds": 0.0}, "largest_force_left_ev_angstrom": 0.06, "quench_ps": 13.8, "structure_from_learned_potential": {"lattice_angstrom": [[11.782, 0.0, 0.0], [0.0, 11.782, 0.0], [0.0, 0.0, 32.886]], "sites_fractional": [["Ga", 0.9693, 0.9836, 0.4406], ["In", 0.2303, 0.2502, 0.4644], ["Ga", 0.9775, 0.5054, 0.4402], ["In", 0.2075, 0.7095, 0.4554], ["Ga", 0.5238, 0.0486, 0.4441], ["In", 0.745, 0.2574, 0.4605], ["Ga", 0.5231, 0.5169, 0.4332], ["In", 0.739, 0.7634, 0.4441], ["As", 0.1057, 0.3661, 0.4062], ["As", 0.3725, 0.1452, 0.4058], ["As", 0.115, 0.8682, 0.4058], ["As", 0.3752, 0.6348, 0.4041], ["As", 0.6254, 0.365, 0.3998], ["As", 0.8741, 0.1367, 0.4051], ["As", 0.6028, 0.8875, 0.4025], ["As", 0.8787, 0.6415, 0.3973], ["Ga", 0.9971, 0.2466, 0.3586], ["In", 0.2528, 0.0025, 0.3609], ["Ga", 0.0039, 0.7523, 0.3562], ["In", 0.2448, 0.4939, 0.3604], ["Ga", 0.4982, 0.2523, 0.358], ["In", 0.75, 0.003, 0.359], ["Ga", 0.4957, 0.7548, 0.3582], ["In", 0.7512, 0.5006, 0.3575], ["As", 0.1151, 0.125, 0.3135], ["As", 0.385, 0.375, 0.3135], ["As", 0.1151, 0.625, 0.3135], ["As", 0.385, 0.875, 0.3135], ["As", 0.6151, 0.125, 0.3135], ["As", 0.885, 0.375, 0.3135], ["As", 0.6151, 0.625, 0.3135], ["As", 0.885, 0.875, 0.3135], ["Ga", 0.0, 0.0, 0.2687], ["In", 0.25, 0.25, 0.2687], ["Ga", 0.0, 0.5, 0.2687], ["In", 0.25, 0.75, 0.2687], ["Ga", 0.5, 0.0, 0.2687], ["In", 0.75, 0.25, 0.2687], ["Ga", 0.5, 0.5, 0.2687], ["In", 0.75, 0.75, 0.2687], ["As", 0.1151, 0.375, 0.2239], ["As", 0.385, 0.125, 0.2239], ["As", 0.1151, 0.875, 0.2239], ["As", 0.385, 0.625, 0.2239], ["As", 0.6151, 0.375, 0.2239], ["As", 0.885, 0.125, 0.2239], ["As", 0.6151, 0.875, 0.2239], ["As", 0.885, 0.625, 0.2239], ["Ga", 0.0, 0.25, 0.1791], ["In", 0.25, 0.0, 0.1791], ["Ga", 0.0, 0.75, 0.1791], ["In", 0.25, 0.5, 0.1791], ["Ga", 0.5, 0.25, 0.1791], ["In", 0.75, 0.0, 0.1791], ["Ga", 0.5, 0.75, 0.1791], ["In", 0.75, 0.5, 0.1791], ["As", 0.1151, 0.125, 0.1343], ["As", 0.385, 0.375, 0.1343], ["As", 0.1151, 0.625, 0.1343], ["As", 0.385, 0.875, 0.1343], ["As", 0.6151, 0.125, 0.1343], ["As", 0.885, 0.375, 0.1343], ["As", 0.6151, 0.625, 0.1343], ["As", 0.885, 0.875, 0.1343], ["Ga", 0.0066, 0.9867, 0.0909], ["In", 0.2615, 0.2389, 0.0911], ["Ga", 0.9997, 0.5029, 0.0912], ["In", 0.2582, 0.7439, 0.0887], ["Ga", 0.5042, 0.9979, 0.0861], ["In", 0.7537, 0.2439, 0.0889], ["Ga", 0.5072, 0.4922, 0.0903], ["In", 0.7495, 0.7554, 0.0848], ["As", 0.1225, 0.3745, 0.0548], ["As", 0.3802, 0.1137, 0.042], ["As", 0.1268, 0.8725, 0.0437], ["As", 0.3983, 0.6158, 0.0454], ["As", 0.6202, 0.3687, 0.0437], ["As", 0.8878, 0.1058, 0.0484], ["As", 0.6247, 0.8872, 0.0352], ["As", 0.8881, 0.6186, 0.043], ["Ga", 0.0104, 0.2432, 0.0155], ["In", 0.203, 0.0375, 0.9949], ["Ga", 0.0384, 0.7157, 0.0039], ["In", 0.2669, 0.4726, 0.0075], ["Ga", 0.4964, 0.2443, 0.0016], ["In", 0.7893, 0.0042, 0.9854], ["Ga", 0.5346, 0.7188, 0.0014], ["In", 0.7403, 0.5072, 0.998], ["Ta", 0.9714, 0.1439, 0.8563], ["Ta", 0.0943, 0.0098, 0.5369], ["Ta", 0.7478, 0.5434, 0.5011], ["O", 0.2076, 0.6969, 0.8249], ["Ta", 0.6305, 0.2341, 0.7112], ["O", 0.9801, 0.0049, 0.8805], ["O", 0.6895, 0.1423, 0.584], ["O", 0.8975, 0.3301, 0.9889], ["O", 0.5863, 0.5915, 0.7696], ["O", 0.2395, 0.4771, 0.57], ["O", 0.5679, 0.8564, 0.7473], ["O", 0.5767, 0.1692, 0.9594], ["Ta", 0.0772, 0.1408, 0.6289], ["O", 0.1388, 0.7326, 0.5976], ["O", 0.686, 0.8471, 0.5073], ["O", 0.0718, 0.0682, 0.679], ["O", 0.2376, 0.4973, 0.6523], ["Ta", 0.3084, 0.3429, 0.7578], ["O", 0.8375, 0.1707, 0.8269], ["Ta", 0.625, 0.4105, 0.8936], ["O", 0.0805, 0.9496, 0.9556], ["O", 0.3887, 0.0144, 0.7872], ["O", 0.6373, 0.395, 0.7184], ["O", 0.1425, 0.5615, 0.8797], ["O", 0.7967, 0.6628, 0.7169], ["Ta", 0.3306, 0.3368, 0.9218], ["O", 0.7874, 0.7766, 0.5692], ["O", 0.5497, 0.2346, 0.6626], ["O", 0.4969, 0.495, 0.6426], ["Ta", 0.5479, 0.9904, 0.7783], ["O", 0.3532, 0.2433, 0.709], ["O", 0.0052, 0.5011, 0.5552], ["O", 0.6989, 0.0201, 0.654], ["Ta", 0.3565, 0.4745, 0.6094], ["Ta", 0.593, 0.1412, 0.903], ["O", 0.4308, 0.9926, 0.487], ["O", 0.6355, 0.7774, 0.8875], ["O", 0.4565, 0.0684, 0.8943], ["O", 0.3094, 0.414, 0.8706], ["O", 0.459, 0.0892, 0.573], ["O", 0.0006, 0.5045, 0.6366], ["O", 0.6057, 0.1603, 0.8405], ["O", 0.0223, 0.7133, 0.9402], ["Ta", 0.6272, 0.5806, 0.6463], ["O", 0.7548, 0.7554, 0.7861], ["O", 0.0897, 0.9695, 0.6044], ["O", 0.1851, 0.8567, 0.8882], ["O", 0.134, 0.5965, 0.9888], ["O", 0.9596, 0.6663, 0.7865], ["O", 0.8798, 0.3079, 0.5934], ["O", 0.4037, 0.2259, 0.509], ["O", 0.4507, 0.7961, 0.5444], ["O", 0.7661, 0.5033, 0.6369], ["O", 0.0233, 0.8607, 0.5319], ["O", 0.0853, 0.5844, 0.4736], ["O", 0.7855, 0.5069, 0.556], ["Ta", 0.3641, 0.0662, 0.5289], ["O", 0.8255, 0.1486, 0.9483], ["O", 0.8288, 0.2193, 0.5163], ["O", 0.0416, 0.044, 0.4858], ["Ta", 0.0351, 0.9605, 0.7202], ["Ta", 0.4934, 0.3606, 0.5147], ["O", 0.0001, 0.4997, 0.7162], ["O", 0.8818, 0.9895, 0.7008], ["O", 0.738, 0.4273, 0.9385], ["O", 0.8566, 0.0009, 0.5478], ["Si", 0.1514, 0.8093, 0.8433], ["O", 0.146, 0.0345, 0.7495], ["Ta", 0.2708, 0.5514, 0.8426], ["Ta", 0.6504, 0.7151, 0.7439], ["O", 0.5815, 0.9188, 0.8295], ["O", 0.4314, 0.451, 0.4755], ["O", 0.7042, 0.0467, 0.7832], ["Ta", 0.892, 0.5718, 0.7479], ["Ta", 0.1055, 0.4355, 0.6742], ["O", 0.011, 0.7921, 0.8519], ["O", 0.2731, 0.2213, 0.7884], ["O", 0.8686, 0.8856, 0.4661], ["O", 0.2109, 0.4396, 0.9444], ["O", 0.7195, 0.2671, 0.8949], ["Ta", 0.8588, 0.8501, 0.5255], ["Ta", 0.0008, 0.8742, 0.9195], ["O", 0.5971, 0.6776, 0.6909], ["Ta", 0.8866, 0.4617, 0.5971], ["O", 0.4034, 0.6244, 0.8595], ["O", 0.5484, 0.1155, 0.7371], ["Si", 0.7093, 0.1639, 0.8088], ["O", 0.6165, 0.6273, 0.5281], ["O", 0.2145, 0.1297, 0.5167], ["Ta", 0.2323, 0.0571, 0.8018], ["Ta", 0.38, 0.1905, 0.6571], ["O", 0.6551, 0.6472, 0.9813], ["Ta", 0.4953, 0.705, 0.9], ["O", 0.3618, 0.3156, 0.6229], ["O", 0.8986, 0.1106, 0.6315], ["O", 0.1694, 0.3825, 0.5015], ["O", 0.5005, 0.3122, 0.9018], ["O", 0.0775, 0.293, 0.6493], ["Ta", 0.1565, 0.8486, 0.6319], ["O", 0.9728, 0.2612, 0.8944], ["Ta", 0.895, 0.8093, 0.8088], ["O", 0.3653, 0.6397, 0.5961], ["O", 0.6384, 0.4309, 0.8365], ["O", 0.5614, 0.5504, 0.9064], ["Ta", 0.6208, 0.4278, 0.7774], ["O", 0.236, 0.6737, 0.5217], ["O", 0.1181, 0.1821, 0.9846], ["O", 0.6529, 0.5902, 0.4529], ["O", 0.4623, 0.4286, 0.5634], ["Ta", 0.6213, 0.7682, 0.5526], ["O", 0.8342, 0.6783, 0.4977], ["O", 0.4682, 0.3782, 0.7704], ["O", 0.6127, 0.6804, 0.6062], ["O", 0.6862, 0.2673, 0.7759], ["O", 0.1865, 0.3818, 0.7222], ["O", 0.4127, 0.839, 0.882], ["O", 0.9543, 0.9058, 0.7706], ["O", 0.0986, 0.8401, 0.6884], ["O", 0.2575, 0.0576, 0.8574], ["Ta", 0.3116, 0.7592, 0.5662], ["Si", 0.8166, 0.0742, 0.6697], ["Ta", 0.0855, 0.5506, 0.933], ["O", 0.3136, 0.9656, 0.953], ["O", 0.8009, 0.8822, 0.848], ["O", 0.0303, 0.1411, 0.5692], ["O", 0.1707, 0.9056, 0.8093], ["O", 0.4491, 0.7257, 0.9522], ["O", 0.2384, 0.1348, 0.6313], ["Ta", 0.583, 0.042, 0.6128], ["O", 0.8536, 0.4483, 0.4703], ["O", 0.4554, 0.0473, 0.65], ["Ta", 0.8412, 0.1576, 0.5658], ["O", 0.2749, 0.2011, 0.9185], ["O", 0.2503, 0.9369, 0.5427], ["Ta", 0.1394, 0.5158, 0.5269], ["O", 0.5957, 0.9047, 0.5903], ["O", 0.6154, 0.1444, 0.4696], ["Ta", 0.8564, 0.2975, 0.9354], ["O", 0.6476, 0.3835, 0.5027], ["O", 0.2703, 0.475, 0.7916], ["O", 0.3963, 0.3502, 0.977], ["O", 0.8612, 0.8895, 0.9441], ["Si", 0.6725, 0.8964, 0.8661], ["O", 0.7914, 0.4777, 0.7731], ["O", 0.6758, 0.0012, 0.8986], ["O", 0.9628, 0.4622, 0.9294], ["O", 0.7764, 0.1882, 0.6952], ["O", 0.3069, 0.8589, 0.6185], ["Ta", 0.328, 0.965, 0.8986], ["O", 0.0842, 0.1445, 0.8188]]}, "structure_after_r2scan": {"lattice_angstrom": [[11.782, 0.0, 0.0], [0.0, 11.782, 0.0], [0.0, 0.0, 32.886]], "sites_fractional": [["Ga", 0.9684, 0.9837, 0.4385], ["In", 0.2249, 0.2402, 0.4678], ["Ga", 0.9798, 0.5053, 0.439], ["In", 0.2075, 0.716, 0.458], ["Ga", 0.5153, 0.0698, 0.4487], ["In", 0.7537, 0.2728, 0.4592], ["Ga", 0.5234, 0.5146, 0.4321], ["In", 0.7338, 0.7673, 0.4433], ["As", 0.1072, 0.3623, 0.4069], ["As", 0.3679, 0.1528, 0.4063], ["As", 0.1158, 0.8672, 0.4054], ["As", 0.3746, 0.6378, 0.4061], ["As", 0.6296, 0.3679, 0.3977], ["As", 0.8718, 0.1387, 0.4048], ["As", 0.5972, 0.9001, 0.4056], ["As", 0.8784, 0.645, 0.3982], ["Ga", 0.9974, 0.2485, 0.3582], ["In", 0.2541, 0.0027, 0.3612], ["Ga", 0.0044, 0.7523, 0.356], ["In", 0.2457, 0.4942, 0.3614], ["Ga", 0.4995, 0.2531, 0.3574], ["In", 0.748, 0.0022, 0.3591], ["Ga", 0.4958, 0.7581, 0.3597], ["In", 0.7555, 0.5048, 0.3563], ["As", 0.1151, 0.125, 0.3135], ["As", 0.385, 0.375, 0.3135], ["As", 0.1151, 0.625, 0.3135], ["As", 0.385, 0.875, 0.3135], ["As", 0.6151, 0.125, 0.3135], ["As", 0.885, 0.375, 0.3135], ["As", 0.6151, 0.625, 0.3135], ["As", 0.885, 0.875, 0.3135], ["Ga", 0.0, 0.0, 0.2687], ["In", 0.25, 0.25, 0.2687], ["Ga", 0.0, 0.5, 0.2687], ["In", 0.25, 0.75, 0.2687], ["Ga", 0.5, 0.0, 0.2687], ["In", 0.75, 0.25, 0.2687], ["Ga", 0.5, 0.5, 0.2687], ["In", 0.75, 0.75, 0.2687], ["As", 0.1151, 0.375, 0.2239], ["As", 0.385, 0.125, 0.2239], ["As", 0.1151, 0.875, 0.2239], ["As", 0.385, 0.625, 0.2239], ["As", 0.6151, 0.375, 0.2239], ["As", 0.885, 0.125, 0.2239], ["As", 0.6151, 0.875, 0.2239], ["As", 0.885, 0.625, 0.2239], ["Ga", 0.0, 0.25, 0.1791], ["In", 0.25, 0.0, 0.1791], ["Ga", 0.0, 0.75, 0.1791], ["In", 0.25, 0.5, 0.1791], ["Ga", 0.5, 0.25, 0.1791], ["In", 0.75, 0.0, 0.1791], ["Ga", 0.5, 0.75, 0.1791], ["In", 0.75, 0.5, 0.1791], ["As", 0.1151, 0.125, 0.1343], ["As", 0.385, 0.375, 0.1343], ["As", 0.1151, 0.625, 0.1343], ["As", 0.385, 0.875, 0.1343], ["As", 0.6151, 0.125, 0.1343], ["As", 0.885, 0.375, 0.1343], ["As", 0.6151, 0.625, 0.1343], ["As", 0.885, 0.875, 0.1343], ["Ga", 0.0074, 0.9861, 0.0908], ["In", 0.2619, 0.2385, 0.091], ["Ga", 0.0006, 0.5019, 0.0912], ["In", 0.258, 0.7439, 0.0887], ["Ga", 0.5037, 0.9973, 0.0862], ["In", 0.7537, 0.2435, 0.089], ["Ga", 0.5072, 0.4913, 0.09], ["In", 0.7501, 0.7542, 0.085], ["As", 0.121, 0.3724, 0.054], ["As", 0.3785, 0.1109, 0.0414], ["As", 0.1254, 0.8703, 0.043], ["As", 0.3968, 0.6141, 0.0451], ["As", 0.6191, 0.3659, 0.0432], ["As", 0.8868, 0.1042, 0.0485], ["As", 0.624, 0.8852, 0.0351], ["As", 0.8881, 0.616, 0.0427], ["Ga", 0.0095, 0.2401, 0.0152], ["In", 0.2009, 0.0359, 0.9944], ["Ga", 0.0381, 0.7126, 0.0037], ["In", 0.2654, 0.4711, 0.0071], ["Ga", 0.4959, 0.2408, 0.001], ["In", 0.7861, 0.0005, 0.9868], ["Ga", 0.535, 0.7153, 0.0016], ["In", 0.7406, 0.5036, 0.998], ["Ta", 0.9692, 0.138, 0.8549], ["Ta", 0.0864, 0.0008, 0.5348], ["Ta", 0.7443, 0.5423, 0.5009], ["O", 0.2073, 0.6937, 0.8248], ["Ta", 0.63, 0.2235, 0.7082], ["O", 0.9762, 0.0005, 0.88], ["O", 0.7015, 0.1251, 0.5834], ["O", 0.8933, 0.3236, 0.9882], ["O", 0.5874, 0.5817, 0.7694], ["O", 0.2497, 0.4653, 0.5628], ["O", 0.5669, 0.8441, 0.7449], ["O", 0.5761, 0.1644, 0.9588], ["Ta", 0.0785, 0.1248, 0.6268], ["O", 0.1335, 0.7348, 0.5996], ["O", 0.6871, 0.8523, 0.5084], ["O", 0.0897, 0.0103, 0.6688], ["O", 0.2424, 0.4633, 0.6454], ["Ta", 0.3115, 0.3396, 0.7565], ["O", 0.835, 0.1618, 0.8253], ["Ta", 0.6231, 0.4056, 0.8924], ["O", 0.0801, 0.9445, 0.9546], ["O", 0.3863, 0.0054, 0.7837], ["O", 0.6252, 0.382, 0.716], ["O", 0.1394, 0.5558, 0.879], ["O", 0.8028, 0.6611, 0.7171], ["Ta", 0.3293, 0.3307, 0.9217], ["O", 0.7912, 0.7837, 0.5688], ["O", 0.5631, 0.2142, 0.6565], ["O", 0.5041, 0.4839, 0.6356], ["Ta", 0.545, 0.9789, 0.7754], ["O", 0.3696, 0.2481, 0.7063], ["O", 0.0076, 0.5001, 0.5553], ["O", 0.7052, 0.0142, 0.6567], ["Ta", 0.3695, 0.4548, 0.6004], ["Ta", 0.5977, 0.1345, 0.9028], ["O", 0.4396, 0.9939, 0.4907], ["O", 0.6346, 0.7703, 0.8861], ["O", 0.458, 0.0664, 0.8946], ["O", 0.3074, 0.4111, 0.8712], ["O", 0.4608, 0.0865, 0.5756], ["O", 0.0046, 0.4887, 0.6349], ["O", 0.605, 0.1547, 0.8402], ["O", 0.0212, 0.7098, 0.9392], ["Ta", 0.6307, 0.5715, 0.6436], ["O", 0.7504, 0.7429, 0.7867], ["O", 0.0905, 0.964, 0.5978], ["O", 0.1863, 0.8582, 0.8867], ["O", 0.1338, 0.5943, 0.988], ["O", 0.9522, 0.6445, 0.7892], ["O", 0.8768, 0.3023, 0.5907], ["O", 0.3848, 0.2145, 0.5102], ["O", 0.4504, 0.7932, 0.5489], ["O", 0.7714, 0.4959, 0.637], ["O", 0.0312, 0.8441, 0.525], ["O", 0.0891, 0.5842, 0.4725], ["O", 0.7892, 0.5129, 0.5561], ["Ta", 0.3606, 0.0563, 0.5325], ["O", 0.8146, 0.143, 0.9474], ["O", 0.8259, 0.2082, 0.5144], ["O", 0.0446, 0.0422, 0.4826], ["Ta", 0.039, 0.9389, 0.7195], ["Ta", 0.5055, 0.3284, 0.5069], ["O", 0.0084, 0.4972, 0.7136], ["O", 0.8924, 0.9938, 0.7031], ["O", 0.7339, 0.4201, 0.9382], ["O", 0.8951, 0.997, 0.546], ["Si", 0.1509, 0.8072, 0.8426], ["O", 0.1408, 0.0292, 0.7464], ["Ta", 0.2677, 0.5465, 0.8423], ["Ta", 0.6515, 0.7043, 0.7429], ["O", 0.5786, 0.9103, 0.8273], ["O", 0.4393, 0.4217, 0.47], ["O", 0.6997, 0.0373, 0.7823], ["Ta", 0.8954, 0.5599, 0.7452], ["Ta", 0.1111, 0.4198, 0.6713], ["O", 0.0115, 0.7867, 0.8517], ["O", 0.273, 0.2138, 0.7844], ["O", 0.8645, 0.8895, 0.4648], ["O", 0.2097, 0.4359, 0.9441], ["O", 0.7176, 0.2626, 0.8934], ["Ta", 0.8671, 0.8371, 0.5222], ["Ta", 0.9969, 0.8702, 0.9193], ["O", 0.5994, 0.6572, 0.6907], ["Ta", 0.8879, 0.4562, 0.5959], ["O", 0.3981, 0.6214, 0.8605], ["O", 0.5493, 0.1043, 0.7345], ["Si", 0.7062, 0.1549, 0.8075], ["O", 0.6212, 0.6329, 0.5283], ["O", 0.2081, 0.1176, 0.5199], ["Ta", 0.2304, 0.0525, 0.7996], ["Ta", 0.3841, 0.1817, 0.6553], ["O", 0.6567, 0.6452, 0.9819], ["Ta", 0.494, 0.7004, 0.8997], ["O", 0.3767, 0.2991, 0.618], ["O", 0.9056, 0.1045, 0.6334], ["O", 0.1497, 0.3736, 0.5002], ["O", 0.4989, 0.3088, 0.9015], ["O", 0.0732, 0.271, 0.6541], ["Ta", 0.1511, 0.851, 0.6344], ["O", 0.9676, 0.2536, 0.8938], ["Ta", 0.8943, 0.7914, 0.8086], ["O", 0.3609, 0.6268, 0.5963], ["O", 0.6412, 0.4235, 0.8348], ["O", 0.5633, 0.5466, 0.9047], ["Ta", 0.6231, 0.4184, 0.7763], ["O", 0.2361, 0.6704, 0.5235], ["O", 0.112, 0.1777, 0.9822], ["O", 0.6514, 0.5919, 0.4533], ["O", 0.4692, 0.4044, 0.5564], ["Ta", 0.6239, 0.7735, 0.5534], ["O", 0.8378, 0.6805, 0.497], ["O", 0.4689, 0.3742, 0.7719], ["O", 0.6213, 0.6797, 0.6062], ["O", 0.6828, 0.257, 0.7742], ["O", 0.1918, 0.3774, 0.7212], ["O", 0.4148, 0.8386, 0.8833], ["O", 0.9564, 0.8789, 0.7684], ["O", 0.0995, 0.8105, 0.6913], ["O", 0.2638, 0.0547, 0.8541], ["Ta", 0.3091, 0.7527, 0.5693], ["Si", 0.8221, 0.0718, 0.6713], ["Ta", 0.0834, 0.5463, 0.9325], ["O", 0.3124, 0.9633, 0.9524], ["O", 0.7999, 0.8719, 0.8465], ["O", 0.035, 0.1461, 0.5698], ["O", 0.1683, 0.9017, 0.8076], ["O", 0.4491, 0.7161, 0.9521], ["O", 0.2405, 0.1305, 0.6321], ["Ta", 0.5864, 0.0404, 0.6156], ["O", 0.8563, 0.4495, 0.4702], ["O", 0.4557, 0.0358, 0.6521], ["Ta", 0.8497, 0.1509, 0.5639], ["O", 0.2753, 0.1937, 0.9181], ["O", 0.2497, 0.9263, 0.5424], ["Ta", 0.1374, 0.5106, 0.5247], ["O", 0.5978, 0.902, 0.594], ["O", 0.5871, 0.1935, 0.4759], ["Ta", 0.8522, 0.2914, 0.9349], ["O", 0.6573, 0.3923, 0.502], ["O", 0.2691, 0.4673, 0.7918], ["O", 0.3951, 0.3467, 0.9764], ["O", 0.8599, 0.8869, 0.945], ["Si", 0.6707, 0.8881, 0.8638], ["O", 0.7913, 0.4609, 0.7665], ["O", 0.6749, 0.9926, 0.8966], ["O", 0.9607, 0.458, 0.9295], ["O", 0.7815, 0.1874, 0.6956], ["O", 0.3024, 0.8534, 0.6214], ["Ta", 0.3293, 0.9649, 0.8982], ["O", 0.0847, 0.138, 0.818]]}, "definitions": "The barrier for holes is the channel's valence edge less the insulator's, and that for electrons is the insulator's conduction edge less the channel's. By our own rule, the glass's valence edge passes over one filled level for every 20 anions, which in oxides usually puts it 0.2 to 0.7 eV under the highest, and with nitrogen can put it further. Its conduction edge passes over up to as many empty levels that are spread over fewer than ten atoms.", "run_times": ["r²SCAN and HSE06 on the channel's crystal in our DFT code (8 atoms): 279 s on 16 vCPUs (AMD EPYC).", "melt, quench and vibrations of the glass with PET-MAD, 6 runs (100 atoms): 1,555 to 1,980 s each on 4 vCPUs (AMD EPYC).", "r²SCAN relaxation of the glass in our DFT code, 6 runs (100 atoms): 198 to 371 s each on 16 vCPUs (AMD EPYC, Intel Xeon).", "levels of the glass in our DFT code, once with HSE06 and twice with dielectric-dependent PBE0, 6 runs (100 atoms): 230 to 503 s each on 16 vCPUs (AMD EPYC, Intel Xeon).", "melt and quench of the insulator on the channel with PET-MAD, 10 runs (238 atoms): 548 to 1,627 s each on 16 vCPUs (AMD EPYC, Intel Xeon).", "r²SCAN relaxation of the stack in our DFT code, 10 runs (238 atoms): 249 to 848 s each on 16 vCPUs (AMD EPYC, Intel Xeon)."]}